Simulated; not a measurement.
{"formula": "CoCu", "space_group": "R-3m", "property": "plasma frequency and Fermi velocity", "method": {"name": "r²SCAN", "program": "The DFT code and BoltzTraP2 26.3.1", "known_error": "In our tests on 28 metals, its plasma frequencies missed the measured ones by 13% in the median and were mostly too high, most of all in the magnets Fe and FeSn, at 1.7 and 2.6 times the measured."}, "notes": ["BoltzTraP2 interpolated the bands from 1849 irreducible k-points. The sums over the Fermi surface are at 300 K, without spin–orbit coupling. The plasma frequency is Drude's, unscreened. All electrons are taken to have one mean free path λ, which isn't calculated. Correlations that make electrons heavier are left out.", "These are the figures of the magnetic order that is given, and can change much with that order.", "The remaining notes are on the crystal's structure and ground state.", "r²SCAN puts the magnetic metals Cr, Fe and Co too low in energy beside many of their compounds, so one that has been made can seem unstable, most of all where that element is among its competing phases.", "r²SCAN can give a metal moments that are too large, or that the real one lacks, and can choose the wrong order."], "caution": "The crystal's structure or ground state is in some doubt; see the notes after the results.", "structure": {"cell": {"a": 2.491, "c": 24.732}, "sites": [["Co", "6c", 0, 0, 0.1275], ["Cu", "6c", 0, 0, 0.3756]], "relaxed_in": "r²SCAN", "starting_structure": "a calculated one from the Open Quantum Materials Database"}, "values": {"plasma_frequency_eV": 5.88, "rms_fermi_velocity_1e5_m_per_s": 5.61, "resistivity_times_mean_free_path_1e-16_ohm_m2": 8.36, "lowest_plasma_frequency_eV": 4.67, "highest_plasma_frequency_eV": 6.4, "resistivity_times_mean_free_path_along_best_axis_1e-16_ohm_m2": 7.2, "resistivity_times_mean_free_path_along_worst_axis_1e-16_ohm_m2": 12.3}, "ground_state": {"method": "r²SCAN", "program": "dft", "energy_above_hull_meV_per_atom": 70, "magnetic_order": "antiferromagnetic", "kind_of_order_is_decided_in_this_method": false}, "notes_on_the_results": {"notes": ["The plasma frequency is 6.40 eV in the ab plane and 4.67 along c, with a root mean square of 5.88. On their own k-mesh, these sums have 0.47 states per eV and atom at the Fermi level.", "The resistivity times λ is 7.20 × 10⁻¹⁶ Ω m² in the ab plane and 12.3 along c, with a harmonic mean of 8.36.", "The remaining notes are on the crystal's structure and ground state.", "Another structure of this formula, one from OQMD in space group P3m1, lies 28 meV per atom below the crystal.", "The magnetic order is undecided, since the lowest states are too close to rank with confidence."]}, "run_times": {"this_property": ["r²SCAN single point with band energies, 11 runs (8 atoms, 2,700 k-points, spin-polarised): from 28 s to 69 s (both of those: bands at 320 k-points) on 16 vCPUs (Intel Xeon), summing to 8.1 min.", "BoltzTraP2, band interpolation and Boltzmann transport, 4 runs (8 atoms, 16 bands): from 12 s (96 irreducible k-points) to 27 s (1,849 irreducible k-points) on 4 vCPUs, summing to 69 s.", "Together these used 2.2 vCPU-hours."]}}